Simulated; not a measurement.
{"formula": "ZrNi9Sb2", "space_group": "P4/mmm", "property": "Mössbauer parameters", "of": {"nucleus": "121Sb"}, "method": {"name": "r²SCAN", "program": "dft", "known_error": "In our tests its isomer shifts missed 16 measured ones by 0.5 mm/s on average, and its quadrupole couplings missed 83 measured ones of various elements, three of them Sb's, by 10% in the median."}, "notes": ["The parameters are for atoms at rest. Velocities are for the γ ray of 37.13 keV. The coupling is eQVzz, for the ground level's tabulated quadrupole moment Q of −543 mb (Stone, IAEA, INDC(NDS)-0833, 2021).", "The isomer shift is against InSb, from the density at the nucleus by a straight line that is fitted to the measured shifts of 16 sites. In our tests that line put InSb itself at +0.47 mm/s, and not at zero. How well it ranks similar crystals hasn't been tested.", "Spin–orbit coupling is left out, which can move the gradients at and beside Sb. In our tests it moved some heavy elements' by next to nothing, and Bi's in Bi₂Se₃ by over half."], "values": {"sites": {"Sb": {"isomer_shift_mm_per_s": 3.12, "quadrupole_coupling_mm_per_s": -0.94, "Vzz_1e21_V_per_m2": 2.15, "asymmetry": 0, "Vzz_axis": "along c"}}}, "structure": {"cell": {"a": 3.714, "c": 11.009}, "sites": [["Zr", "1a", 0, 0, 0], ["Ni", "1c", 0.5, 0.5, 0], ["Ni", "2e", 0, 0.5, 0.5], ["Ni", "2h", 0.5, 0.5, 0.336], ["Ni", "4i", 0, 0.5, 0.1683], ["Sb", "2g", 0, 0, 0.3339]], "relaxed_in": "r²SCAN", "starting_structure": "a calculated one from the Alexandria database"}, "ground_state": {"method": "r²SCAN", "program": "dft", "energy_above_hull_meV_per_atom": 54, "magnetic_order": "none"}, "notes_on_the_results": {"notes": ["By Löwdin's projections, Sb's valence shell holds 1.61 s and 3.65 p electrons, of which the p orbital along the axis of Vzz holds 1.20 electrons, and the two across it 1.22 each on average. These counts move charge from anions to cations, so they compare only between sites with like neighbours, and to about 0.03 electron. In our tests an imbalance of under 0.2 electron followed the gradient poorly. In a few test crystals an s electron was worth about −19 mm/s of shift, and a p electron +1."]}, "run_times": {"this_property": ["r²SCAN single point with electric field gradients (12 atoms, 1,152 k-points): 23 s on 16 vCPUs (AMD EPYC).", "r²SCAN single point with electric field gradients (12 atoms, 588 k-points): 33 s on 4 vCPUs (AMD EPYC).", "r²SCAN single point (12 atoms, 588 k-points): 48 s on 4 vCPUs (AMD EPYC).", "Together these used 12 vCPU-minutes."]}}